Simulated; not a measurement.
{"molecule": "Pt(CO)2(py)", "what": "How dicarbonyl(pyridine)platinum ionises, takes up an electron and breaks into ions, in the gas", "formula": "C7H5NO2Pt", "ligands": {"CO": "carbonyl", "py": "pyridine"}, "about": "Each species is calculated as one molecule in vacuum, in its lowest form found. Molecules are chosen to fill series, and some have never been made.", "series": ["The ions of Pt(CO)2L (L neutral), in the gas", "Ions by the loss of CO from Pt(CO)2L (L neutral), in the gas", "Ions by the loss of L from Pt(CO)2L (L neutral), in the gas"], "method": {"program": "PySCF 2.15.1, with density fitting. Our own code converges most of its orbitals, by direct minimisation, moves the atoms, and does some of its sums in a faster order.", "structures": "Relaxed in ωB97X-D3(BJ) and def2-TZVP (def2-SVP on C and H past 12 atoms), with core potentials beyond Kr, and with diffuse s and p functions for an anion. Differences of its forces gave the harmonic vibrations. Hirshfeld's charges and spins rest on spherical, spin-restricted Hartree–Fock atoms in their ground configurations, with fractional fillings.", "search": "A neutral's shapes, conformers and spins were searched with the learned potential OrbMol-v2, and then with DFT. Each ion was relaxed in its likely spins, first in def2-SVP, from the neutral's structure, from forms that the potential proposed and, with up to 8 atoms, from stretched and bent ones. It's the lowest form that any start reached, even if its bonds changed. Other isomers weren't searched for, and may lie lower. For Pt(CO)2(py)⁻, a low form with other bonds that the search had passed over was then tried in ωB97M-V. Whatever its spin, such a further form is given only if, with the shared terms, it's over 0.05 eV below the first in ωB97M-V, and below it in another functional too.", "energies": "Differences of single points on those structures, with all electrons and scalar relativity (X2C), in x2c-TZVPPall with diffuse s, p and d functions (on H, x2c-TZVPall with a diffuse s). Each electronic state is the lowest found in ωB97X-D3(BJ), and the other methods start from it. Open shells are unrestricted, and so is a singlet where that was found to lower it. The main method is ωB97M-V, whose VV10 term is added after convergence, and B2GP-PLYP is a double hybrid. Each species has the spin that is lowest in ωB97M-V, unless all three other functionals put another lower. PBE0, and r²SCAN more so, tend to spread a hole or an extra electron too widely, which makes such ions too stable. An anion counts only if it holds its electron, in ωB97M-V and at its own structure, since the energy of one that doesn't depends on the basis.", "shared_terms": "Every method's value includes the same spin–orbit shift, from two-component X2C with Boettger's screening, in a split-valence basis, with 30% exact and 70% non-collinear Slater exchange, whose spin part is scaled where a transition metal's spin would otherwise change. In tests that scaling itself lowered a state by up to 0.14 eV (2% of an ionisation energy), and which states had it isn't recorded. The shift can also miss much of a degenerate level's lowering, which matters most in small radicals of heavy metals. Adiabatic values and thresholds are for 0 K, with the same unscaled zero-point energies. Vertical ones have none. An affinity is positive where the anion lies below the neutral.", "neutrals_whose_search_was_refined_in_PBE0-D3(BJ)_in_dft": ["Pt(CO)2(py)", "CO", "Pt(CO)2", "pyridine"]}, "checks_against_measurements": ["On 24 measured vertical ionisation energies of transition metals' compounds (d⁰ and d¹⁰ halides and oxides, metallocenes and two carbonyls), ωB97M-V is off by a mean of 0.22 eV (2.3%), which passes the limit of 5% that was set beforehand, as do its trends. It had no case like this one, so this counts as unchecked.", "On 23 measured adiabatic ionisation energies of transition metals' compounds (small oxides, carbonyls, Cp compounds and three monofluorides), ωB97M-V is off by a mean of 0.22 eV (2.9%), which passes the limit of 5% that was set beforehand, as do its trends. It had no case like this one, so this counts as unchecked.", "On 36 measured adiabatic electron affinities of transition metals' compounds (mostly oxides and carbonyls, with only two halides), ωB97M-V is off by a mean of 0.20 eV (9.8%), which passes the limit of 12% that was set beforehand, as do its trends. It had no case like this one, so this counts as unchecked.", "On 14 measured vertical detachment energies (two thirds of them of metal halides' closed-shell anions), ωB97M-V is off by a mean of 0.13 eV (2.7%), but that is too few to judge. It gave no value for 1 more. Its mean signed error is -2.0%, and its largest is 0.22 eV. Its differences between related molecules are 17% off, and 5 of the 5 that are clearly not zero have the right sign. The other methods' mean errors are PBE0-D3(BJ) 11.1% on 14, r²SCAN-D4 15.0% on 14, B2GP-PLYP-D3(BJ) 5.4% on 14, CCSD(T) 1.2% on 14.", "On 16 measured thresholds of dissociative ionisation (of halomethanes, three hydrides and three carbonyls), ωB97M-V is off by a mean of 0.25 eV (2.1%), which passes the limit of 3% that was set beforehand, as do its trends. It had no case like this one, so this counts as unchecked.", "Vertical affinities and the other thresholds have no check of their own."], "check_of_the_search": "120 of these molecules, of up to 25 atoms, were drawn at random and calculated again from other starts, with twice the search. Of 63 main-group ones, 59 kept their ionisation energies and adiabatic affinity within 0.05 eV (about 0.5% of an ionisation energy), and in 1 a value changed by over 0.2 eV or only one search found the ion. Of 57 with a transition metal, 54 kept their ionisation energies and adiabatic affinity within 0.05 eV (about 0.5% of an ionisation energy), and in none a value changed by over 0.2 eV or only one search found the ion.", "check_in_a_second_code": "Psi4 1.11 repeated ωB97M-V's single points for 56 small molecules drawn at random, from its own first guess and with no search for the electronic state. Of 99 adiabatic ionisation energies and affinities, 88 agree within 0.02 eV (about 0.2% of an ionisation energy, or 1% of an affinity), and 9 differ by over 0.1 eV. In 8 of those Psi4's total energies are the higher, as they would be if it stopped in a higher state. The median difference is 0.3 meV. ", "doubts": ["Some of these results are doubtful; see the notes after them."], "ionisation": {"vertical_ionisation_energy": {"eV": {"ωB97M-V": 7.85, "PBE0-D3(BJ)": 7.91, "r²SCAN-D4": 7.93, "B2GP-PLYP-D3(BJ)": 8.12}, "agreement": "They agree on its sign, and span 0.27 eV (3% of ωB97M-V's).", "of_which_eV": {"spin–orbit": -0.21}}, "adiabatic_ionisation_energy": {"eV": {"ωB97M-V": 6.89, "PBE0-D3(BJ)": 7.01, "r²SCAN-D4": 7.12, "B2GP-PLYP-D3(BJ)": 7.17}, "agreement": "They agree on its sign, and span 0.28 eV (4% of ωB97M-V's).", "of_which_eV": {"zero-point": 0.02, "spin–orbit": -0.02}}, "the_ion's_relaxation_from_the_neutral's_structure_in_ωB97M-V_eV": -1.16, "the_orbital_that_is_emptied_in_ωB97M-V": {"percent_on": {"Pt 5d": 56, "C 2p": 16, "C 2s": 14, "O 2p": 9, "beyond the free atoms' filled and partly filled shells": 5}, "rms_radius_Å": 1.8, "without_that_electron_it_is_a": "doublet"}}, "attachment": {"vertical_electron_affinity": {"eV": {"ωB97M-V": 0.15, "PBE0-D3(BJ)": 0.4, "r²SCAN-D4": 0.57, "B2GP-PLYP-D3(BJ)": 0.13}, "agreement": "They agree on its sign, and span 0.44 eV (293% of ωB97M-V's).", "of_which_eV": {"spin–orbit": 0.01}}, "adiabatic_electron_affinity": {"the_ion_is": "loosely held pieces", "eV": {"ωB97M-V": 0.63, "PBE0-D3(BJ)": 0.81, "r²SCAN-D4": 0.81, "B2GP-PLYP-D3(BJ)": 0.55}, "agreement": "They agree on its sign, and span 0.26 eV (41% of ωB97M-V's).", "of_which_eV": {"zero-point": 0.06, "spin–orbit": -0.03}}, "anion's_vertical_detachment_energy": {"the_ion_is": "loosely held pieces", "eV": {"ωB97M-V": 1.32, "PBE0-D3(BJ)": 1.52, "r²SCAN-D4": 1.58, "B2GP-PLYP-D3(BJ)": 1.28}, "agreement": "They agree on its sign, and span 0.30 eV (23% of ωB97M-V's).", "of_which_eV": {"spin–orbit": 0.06}}, "the_ion's_relaxation_from_the_neutral's_structure_in_ωB97M-V_eV": -0.45, "the_extra_electron's_orbital_in_the_relaxed_anion_in_ωB97M-V": {"percent_on": {"C 2p": 64, "O 2p": 23, "beyond the free atoms' filled and partly filled shells": 12}, "rms_radius_Å": 2.4, "without_that_electron_it_is_a": "singlet"}, "notes": ["Pt(CO)2(py)⁻ has 1 stretched or broken Pt–N bond (6.49 Å). Without the long bond, its pieces are C2O2Pt (Hirshfeld charge -0.87) and C5H5N (Hirshfeld charge -0.13).", "A spectrum is unlikely to show the adiabatic value, since that form is so unlike the neutral, and a barrier may lie between them.", "In ωB97M-V a doublet form of Pt(CO)2(py)⁻ with the neutral's bonds lies 0.01 eV higher at 0 K, and gives an affinity of 0.62 eV."]}, "breaking": {"a_threshold_is": "The least energy that an electron has to bring, for two parts at rest in their lowest forms. An ion can appear later than that, since no barrier or rate of breaking is calculated, and attachment happens only at the molecule's resonances, which aren't calculated either. A negative threshold means that the step gives out energy. To break a bond into neutrals or an ion pair, an electron usually has to excite the molecule first, which can take several eV more than the energy given. Only the breaks that are listed were calculated, and another, such as one within a ligand or the loss of H2 or HX, may need less.", "breaks": [{"parts": [{"species": "Pt(CO)(py)", "name": "carbonyl(pyridine)platinum", "spins": {"Pt(CO)(py)": "singlet", "Pt(CO)(py)⁺": "doublet", "Pt(CO)(py)⁻": "doublet"}, "in_ωB97M-V_eV": {"adiabatic ionisation energy": 7.23, "adiabatic electron affinity": 0.73}}, {"species": "CO", "name": "carbon monoxide", "spins": {"CO": "singlet", "CO⁺": "doublet"}, "in_ωB97M-V_eV": {"adiabatic ionisation energy": 14.21}, "notes": ["No form of CO⁻ was found that holds its electron and lies less than 1 eV above CO, in ωB97X-D3(BJ) and without zero-point energy."]}], "thresholds": [{"bond dissociation energy at 0 K": "Pt(CO)2(py) → Pt(CO)(py) + CO", "eV": {"ωB97M-V": 0.57, "PBE0-D3(BJ)": 0.78, "r²SCAN-D4": 0.9, "B2GP-PLYP-D3(BJ)": 0.64}, "agreement": "They agree on its sign, and span 0.33 eV (58% of ωB97M-V's).", "of_which_eV": {"zero-point": -0.04, "spin–orbit": 0.09}}, {"dissociative ionisation": "e⁻ + Pt(CO)2(py) → Pt(CO)(py)⁺ + CO + 2 e⁻", "eV": {"ωB97M-V": 7.8, "PBE0-D3(BJ)": 8.22, "r²SCAN-D4": 8.6, "B2GP-PLYP-D3(BJ)": 8.36}, "agreement": "They agree on its sign, and span 0.80 eV (10% of ωB97M-V's).", "of_which_eV": {"zero-point": -0.03, "spin–orbit": -0.08}, "dissociation_energy_of_Pt(CO)2(py)⁺_into_these_in_ωB97M-V_eV": 0.91}, {"dissociative ionisation": "e⁻ + Pt(CO)2(py) → Pt(CO)(py) + CO⁺ + 2 e⁻", "eV": {"ωB97M-V": 14.78, "PBE0-D3(BJ)": 14.75, "r²SCAN-D4": 14.73, "B2GP-PLYP-D3(BJ)": 14.66}, "agreement": "They agree on its sign, and span 0.12 eV (1% of ωB97M-V's).", "of_which_eV": {"zero-point": -0.04, "spin–orbit": 0.09}, "dissociation_energy_of_Pt(CO)2(py)⁺_into_these_in_ωB97M-V_eV": 7.89}, {"dissociative attachment": "e⁻ + Pt(CO)2(py) → Pt(CO)(py)⁻ + CO", "eV": {"ωB97M-V": -0.16, "PBE0-D3(BJ)": -0.09, "r²SCAN-D4": -0.06, "B2GP-PLYP-D3(BJ)": -0.09}, "agreement": "They agree on its sign, and span 0.10 eV (62% of ωB97M-V's).", "of_which_eV": {"zero-point": -0.16, "spin–orbit": 0.07}, "dissociation_energy_of_Pt(CO)2(py)⁻_into_these_in_ωB97M-V_eV": 0.47}, {"ion pair": "e⁻ + Pt(CO)2(py) → Pt(CO)(py)⁻ + CO⁺ + e⁻", "eV": {"ωB97M-V": 14.06, "PBE0-D3(BJ)": 13.89, "r²SCAN-D4": 13.77, "B2GP-PLYP-D3(BJ)": 13.94}, "agreement": "They agree on its sign, and span 0.29 eV (2% of ωB97M-V's).", "of_which_eV": {"zero-point": -0.16, "spin–orbit": 0.07}}]}, {"parts": [{"species": "Pt(CO)2", "name": "dicarbonylplatinum", "spins": {"Pt(CO)2": "singlet", "Pt(CO)2⁺": "doublet", "Pt(CO)2⁻": "doublet"}, "in_ωB97M-V_eV": {"adiabatic ionisation energy": 8.71, "adiabatic electron affinity": 0.83}}, {"species": "pyridine", "name": "pyridine", "spins": {"pyridine": "singlet", "pyridine⁺": "doublet"}, "in_ωB97M-V_eV": {"adiabatic ionisation energy": 9.12}, "notes": ["No form of pyridine⁻ was found that holds its electron and lies less than 1 eV above pyridine, in ωB97X-D3(BJ) and without zero-point energy."]}], "thresholds": [{"bond dissociation energy at 0 K": "Pt(CO)2(py) → Pt(CO)2 + pyridine", "eV": {"ωB97M-V": 0.57, "PBE0-D3(BJ)": 0.65, "r²SCAN-D4": 0.78, "B2GP-PLYP-D3(BJ)": 0.72}, "agreement": "They agree on its sign, and span 0.21 eV (37% of ωB97M-V's).", "of_which_eV": {"zero-point": -0.05, "spin–orbit": 0.11}}, {"dissociative ionisation": "e⁻ + Pt(CO)2(py) → Pt(CO)2⁺ + pyridine + 2 e⁻", "eV": {"ωB97M-V": 9.27, "PBE0-D3(BJ)": 9.66, "r²SCAN-D4": 10.08, "B2GP-PLYP-D3(BJ)": 9.9}, "agreement": "They agree on its sign, and span 0.81 eV (9% of ωB97M-V's).", "of_which_eV": {"zero-point": -0.02, "spin–orbit": 0.04}, "dissociation_energy_of_Pt(CO)2(py)⁺_into_these_in_ωB97M-V_eV": 2.38}, {"dissociative ionisation": "e⁻ + Pt(CO)2(py) → Pt(CO)2 + pyridine⁺ + 2 e⁻", "eV": {"ωB97M-V": 9.69, "PBE0-D3(BJ)": 9.6, "r²SCAN-D4": 9.6, "B2GP-PLYP-D3(BJ)": 9.85}, "agreement": "They agree on its sign, and span 0.25 eV (3% of ωB97M-V's).", "of_which_eV": {"zero-point": -0.1, "spin–orbit": 0.11}, "dissociation_energy_of_Pt(CO)2(py)⁺_into_these_in_ωB97M-V_eV": 2.8}, {"dissociative attachment": "e⁻ + Pt(CO)2(py) → Pt(CO)2⁻ + pyridine", "eV": {"ωB97M-V": -0.26, "PBE0-D3(BJ)": -0.41, "r²SCAN-D4": -0.41, "B2GP-PLYP-D3(BJ)": -0.15}, "agreement": "They agree on its sign, and span 0.26 eV (100% of ωB97M-V's).", "of_which_eV": {"zero-point": -0.06, "spin–orbit": 0.03}, "dissociation_energy_of_Pt(CO)2(py)⁻_into_these_in_ωB97M-V_eV": 0.37}, {"ion pair": "e⁻ + Pt(CO)2(py) → Pt(CO)2⁻ + pyridine⁺ + e⁻", "eV": {"ωB97M-V": 8.86, "PBE0-D3(BJ)": 8.54, "r²SCAN-D4": 8.41, "B2GP-PLYP-D3(BJ)": 8.97}, "agreement": "They agree on its sign, and span 0.56 eV (6% of ωB97M-V's).", "of_which_eV": {"zero-point": -0.12, "spin–orbit": 0.03}}]}], "notes": ["In ωB97M-V the lowest dissociative ionisation here is e⁻ + Pt(CO)2(py) → Pt(CO)(py)⁺ + CO + 2 e⁻, at 7.80 eV. It's the lowest in the other methods too.", "In ωB97M-V the lowest dissociative attachment here is e⁻ + Pt(CO)2(py) → Pt(CO)2⁻ + pyridine, at -0.26 eV. It's the lowest in the other methods too."]}, "structures": [{"species": "Pt(CO)2(py)", "spin": "singlet", "in_ωB97X-D3(BJ)": {"parts": [{"part": "Pt", "count": 1, "Hirshfeld_charge_e": 0.05}, {"part": "CO", "count": 2, "distances_Å": {"Pt–C": 1.894}, "Hirshfeld_charge_e": -0.12}, {"part": "py", "count": 1, "distances_Å": {"Pt–N": 2.261}, "Hirshfeld_charge_e": 0.19}], "angles_degrees": {"C–Pt–C": [127], "C–Pt–N": [116, 117]}, "zero_point_energy_eV": 2.911, "atoms_Å": "Pt 0.000 0.000 0.000; C 1.330 0.770 -1.107; O 2.215 1.259 -1.648; C 0.050 -0.215 1.880; O 0.218 -0.278 3.013; C -2.808 0.116 -1.439; C -3.968 -0.294 -2.089; C -4.146 -1.652 -2.349; C -3.154 -2.545 -1.945; C -2.027 -2.046 -1.298; N -1.858 -0.743 -1.052; H -2.621 1.170 -1.217; H -4.715 0.445 -2.387; H -5.045 -2.010 -2.858; H -3.247 -3.619 -2.125; H -1.224 -2.706 -0.960"}}, {"species": "Pt(CO)2(py)⁺", "spin": "doublet", "⟨S²⟩_in_ωB97M-V": 0.75, "starts_relaxed": {"by the learned potential": 22, "by DFT": 3}, "in_ωB97X-D3(BJ)": {"parts": [{"part": "Pt", "count": 1, "Hirshfeld_charge_e": 0.32, "Hirshfeld_spin": 0.72}, {"part": "CO", "count": 1, "distances_Å": {"Pt–C": 1.989}, "Hirshfeld_charge_e": 0.15, "Hirshfeld_spin": 0.11}, {"part": "CO", "count": 1, "distances_Å": {"Pt–C": 1.929}, "Hirshfeld_charge_e": 0.13, "Hirshfeld_spin": 0.1}, {"part": "py", "count": 1, "distances_Å": {"Pt–N": 2.09}, "Hirshfeld_charge_e": 0.4, "Hirshfeld_spin": 0.07}], "angles_degrees": {"C–Pt–C": [99], "C–Pt–N": [98, 163]}, "zero_point_energy_eV": 2.929, "atoms_Å": "Pt 0.000 0.000 0.000; C 1.388 0.543 -1.317; O 2.222 0.871 -1.998; C 0.977 0.368 1.622; O 1.584 0.599 2.544; C -2.438 0.320 -1.717; C -3.474 -0.030 -2.572; C -3.528 -1.334 -3.067; C -2.539 -2.243 -2.688; C -1.534 -1.822 -1.830; N -1.490 -0.564 -1.354; H -2.353 1.327 -1.304; H -4.226 0.715 -2.841; H -4.332 -1.638 -3.743; H -2.542 -3.273 -3.052; H -0.739 -2.496 -1.506"}}, {"species": "Pt(CO)2(py)⁻", "spin": "doublet", "⟨S²⟩_in_ωB97M-V": 0.77, "starts_relaxed": {"by the learned potential": 22, "by DFT": 3}, "in_ωB97X-D3(BJ)": {"parts": [{"part": "Pt", "count": 1, "Hirshfeld_charge_e": -0.2, "Hirshfeld_spin": 0.12}, {"part": "CO", "count": 2, "distances_Å": {"Pt–C": 1.889}, "Hirshfeld_charge_e": -0.33, "Hirshfeld_spin": 0.42}, {"part": "py", "count": 1, "distances_Å": {"Pt–N": 6.491}, "Hirshfeld_charge_e": -0.13, "Hirshfeld_spin": 0.05}], "angles_degrees": {"C–Pt–C": [178], "C–Pt–N": [70, 107]}, "zero_point_energy_eV": 2.849, "atoms_Å": "Pt 0.000 0.000 0.000; C 0.917 1.205 -1.129; O 1.437 1.969 -1.851; C -0.988 -1.177 1.097; O -1.631 -1.894 1.762; C -4.920 2.228 -3.024; C -4.299 1.391 -2.094; C -2.914 1.468 -1.940; C -2.217 2.383 -2.730; C -2.935 3.173 -3.630; N -4.262 3.107 -3.784; H -6.007 2.188 -3.165; H -4.893 0.690 -1.499; H -2.361 0.840 -1.227; H -1.131 2.471 -2.640; H -2.413 3.900 -4.264"}}], "notes_on_the_results": {"doubts": ["ωB97M-V lies 0.42 eV outside the other functionals' range for e⁻ + Pt(CO)2(py) → Pt(CO)(py)⁺ + CO + 2 e⁻ (and over 0.3 eV for 1 more threshold), so the main value is unsure. In smaller compounds of transition metals where it did so, CCSD(T) usually lay towards the others.", "The methods disagree on the form of Pt(CO)2(py)⁻: another is lower in r²SCAN-D4 and B2GP-PLYP-D3(BJ), by up to 0.22 eV.", "In r²SCAN-D4, Pt(CO)2(py)⁺ at the neutral's structure slid away from the electronic state that it started in."]}, "run_times": ["ωB97X-D3(BJ) relaxations of a neutral species, with its vibrations, and its single points in four functionals and with spin–orbit coupling, and its ions at that structure, its Hartree–Fock orbitals and its dipole in small fields, in PySCF (16 atoms): 1,600 s on 16 vCPUs (Intel Xeon).", "search over the ions' shapes, conformers and spins, with the learned potential OrbMol-v2, 4 runs (5 to 16 atoms): 21 to 62 s each on 4 vCPUs (AMD EPYC).", "ωB97X-D3(BJ) relaxations of a cation, with its vibrations, and its single points in four functionals and with spin–orbit coupling, in PySCF (16 atoms): 1,077 s on 16 vCPUs (AMD EPYC).", "ωB97X-D3(BJ) relaxations of an anion, with its vibrations, and its single points in four functionals and with spin–orbit coupling, in PySCF (16 atoms): 1,571 s on 16 vCPUs (Intel Xeon).", "ωB97X-D3(BJ) relaxations of an anion, with its vibrations, and its single points in four functionals and with spin–orbit coupling, in PySCF, 2 runs (14 to 16 atoms): 1,258 to 1,694 s each on 8 vCPUs (AMD EPYC, Intel Xeon).", "search over shapes, conformers and spins, with the learned potential OrbMol-v2 (14 atoms): 37 s on 4 vCPUs (AMD EPYC).", "ωB97X-D3(BJ) relaxations of a neutral species, with its vibrations, and its single points in four functionals and with spin–orbit coupling, and its ions at that structure, its Hartree–Fock orbitals and its dipole in small fields, in PySCF (14 atoms): 1,257 s on 8 vCPUs (Intel Xeon).", "ωB97X-D3(BJ) relaxations of a cation, with its vibrations, and its single points in four functionals and with spin–orbit coupling, in PySCF (14 atoms): 1,465 s on 8 vCPUs (AMD EPYC).", "ωB97X-D3(BJ) relaxations of a neutral species, with its vibrations, and its single points in four functionals and with spin–orbit coupling, and its ions at that structure, its Hartree–Fock orbitals and its dipole in small fields, in PySCF, 3 runs (2 to 11 atoms): 21 to 701 s each on 4 vCPUs (AMD EPYC).", "ωB97X-D3(BJ) relaxations of a cation, with its vibrations, and its single points in four functionals and with spin–orbit coupling, in PySCF, 3 runs (2 to 11 atoms): 26 to 1,861 s each on 4 vCPUs (AMD EPYC, Intel Xeon).", "ωB97X-D3(BJ) relaxations of an anion, in PySCF, 2 runs (2 to 11 atoms): 14 to 216 s each on 4 vCPUs (AMD EPYC).", "ωB97X-D3(BJ) relaxations of an anion, with its vibrations, and its single points in four functionals and with spin–orbit coupling, in PySCF (5 atoms): 632 s on 4 vCPUs (Intel Xeon)."]}